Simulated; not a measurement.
{"formula": "YIr2Si2", "space_group": "P4/nmm", "property": "shifts of the vibrations at Γ with pressure", "method": {"name": "harmonic modes at Γ, from force constants by perturbation theory in r²SCAN, in cells with 2% less and more volume, with the shape and atoms relaxed", "program": "The DFT code, with our own scripts for the modes and their slopes", "known_error": "In our only test on a metal, Sb, the slope was nearly twice the measured one, while in 14 insulators without moments, half of 62 measured slopes, all under 10 cm⁻¹ per GPa, were met within 0.4."}, "notes": ["A Grüneisen parameter is −d ln ν/d ln V, and a slope is that times the frequency over the bulk modulus, both at zero pressure and 0 K.", "In our tests, two codes' Grüneisen parameters differed by up to 0.15 for lines above 170 cm⁻¹, and mostly by up to 0.4 for those from 90 to 150, and none under 90 was compared. For a line near 90 cm⁻¹ that pressure softens fast, they were −5.9 and −4.4.", "In our tests on 20 non-magnetic metals in r²SCAN, 1.5 times the k-points along each axis changed the highest line's Grüneisen parameter by 3% or less in 18, and by 10 and 14% in the other two.", "The k-points can move a metal's low modes far: in our tests a denser mesh raised one by half in one metal, and made a large imaginary one real in another.", "The values leave out spin–orbit coupling.", "The remaining notes are on the crystal's structure and ground state.", "A real form can lie above another if it is made at high pressure or temperature. DFT can also misrank two forms, as r²SCAN puts rutile above anatase, and hcp Co above bcc."], "caution": "Some of these results are doubtful; see the notes after them.", "values": {"highest_mode_slope_cm-1_per_GPa": 4.3, "highest_mode_gruneisen_parameter": 1.82, "least_gruneisen_parameter_of_modes_from_50_cm-1": -0.5, "modes": [{"frequency_cm-1": 69, "symmetry": "Eu", "allowed_in": "infrared", "gruneisen_parameter": 1.3, "slope_cm-1_per_GPa": 0.5, "kinetic_energy_and_motion": "Ir 91%"}, {"frequency_cm-1": 82, "symmetry": "Eg", "allowed_in": "Raman", "gruneisen_parameter": -0.5, "slope_cm-1_per_GPa": -0.2, "kinetic_energy_and_motion": "Ir 87%"}, {"frequency_cm-1": 124, "symmetry": "Eg", "allowed_in": "Raman", "gruneisen_parameter": 2.5, "slope_cm-1_per_GPa": 1.6, "kinetic_energy_and_motion": "Y 94%"}, {"frequency_cm-1": 126, "symmetry": "B1g", "allowed_in": "Raman", "gruneisen_parameter": 1.9, "slope_cm-1_per_GPa": 1.2, "kinetic_energy_and_motion": "Ir 100%"}, {"frequency_cm-1": 134, "symmetry": "A2u", "allowed_in": "infrared", "gruneisen_parameter": 1.9, "slope_cm-1_per_GPa": 1.3, "kinetic_energy_and_motion": "Ir 62%, Y 36%"}, {"frequency_cm-1": 135, "symmetry": "Eu", "allowed_in": "infrared", "gruneisen_parameter": 2.5, "slope_cm-1_per_GPa": 1.8, "kinetic_energy_and_motion": "Y 81%, Ir 18%"}, {"frequency_cm-1": 140, "symmetry": "A2u", "allowed_in": "infrared", "gruneisen_parameter": 2.3, "slope_cm-1_per_GPa": 1.7, "kinetic_energy_and_motion": "Ir 52%, Y 46%"}, {"frequency_cm-1": 143, "symmetry": "A1g", "allowed_in": "Raman", "gruneisen_parameter": 2.4, "slope_cm-1_per_GPa": 1.7, "kinetic_energy_and_motion": "Y 96%"}, {"frequency_cm-1": 159, "symmetry": "A1g", "allowed_in": "Raman", "gruneisen_parameter": 1.6, "slope_cm-1_per_GPa": 1.3, "kinetic_energy_and_motion": "Ir 94%"}, {"frequency_cm-1": 163, "symmetry": "Eg", "allowed_in": "Raman", "gruneisen_parameter": 1.6, "slope_cm-1_per_GPa": 1.3, "kinetic_energy_and_motion": "Ir 89%"}, {"frequency_cm-1": 302, "symmetry": "B1g", "allowed_in": "Raman", "gruneisen_parameter": 1.76, "slope_cm-1_per_GPa": 2.7, "kinetic_energy_and_motion": "Si 100%; stretches Ir–Si"}, {"frequency_cm-1": 303, "symmetry": "A2u", "allowed_in": "infrared", "gruneisen_parameter": 1.82, "slope_cm-1_per_GPa": 2.9, "kinetic_energy_and_motion": "Si 93%; stretches Ir–Si"}, {"frequency_cm-1": 310, "symmetry": "Eu", "allowed_in": "infrared", "gruneisen_parameter": 1.99, "slope_cm-1_per_GPa": 3.2, "kinetic_energy_and_motion": "Si 89%; stretches Ir–Si"}, {"frequency_cm-1": 341, "symmetry": "Eu", "allowed_in": "infrared", "gruneisen_parameter": 1.69, "slope_cm-1_per_GPa": 3.0, "kinetic_energy_and_motion": "Si 91%; stretches Ir–Si"}, {"frequency_cm-1": 347, "symmetry": "Eg", "allowed_in": "Raman", "gruneisen_parameter": 1.69, "slope_cm-1_per_GPa": 3.0, "kinetic_energy_and_motion": "Si 89%; stretches Ir–Si"}, {"frequency_cm-1": 351, "symmetry": "Eg", "allowed_in": "Raman", "gruneisen_parameter": 1.93, "slope_cm-1_per_GPa": 3.5, "kinetic_energy_and_motion": "Si 89%; stretches Ir–Si"}, {"frequency_cm-1": 391, "symmetry": "A2u", "allowed_in": "infrared", "gruneisen_parameter": 2.33, "slope_cm-1_per_GPa": 4.7, "kinetic_energy_and_motion": "Si 92%; stretches Ir–Si"}, {"frequency_cm-1": 463, "symmetry": "A1g", "allowed_in": "Raman", "gruneisen_parameter": 1.82, "slope_cm-1_per_GPa": 4.3, "kinetic_energy_and_motion": "Si 98%; stretches Ir–Si"}], "bulk_modulus_GPa": 194, "percent_change_of_axes_for_1_percent_of_volume": {"a": 0.34, "c": 0.32}}, "structure": {"origin_choice": 2, "cell": {"a": 4.108, "c": 9.819}, "sites": [["Y", "2c", 0.25, 0.25, 0.2541], ["Ir", "2a", 0.75, 0.25, 0], ["Ir", "2c", 0.25, 0.25, 0.6288], ["Si", "2b", 0.75, 0.25, 0.5], ["Si", "2c", 0.25, 0.25, 0.8696]], "relaxed_in": "r²SCAN", "starting_structure": "a measured one from the Crystallography Open Database"}, "ground_state": {"method": "r²SCAN", "program": "dft", "energy_above_hull_meV_per_atom": 28, "magnetic_order": "none"}, "notes_on_the_results": {"notes": ["If it's really a metal, free electrons largely hide the infrared lines.", "A separate calculation of its harmonic spectrum, by frozen waves, found no imaginary mode at its own wavevectors.", "The remaining notes are on the crystal's structure and ground state.", "The crystal lies 28 meV per atom above another structure of this formula, one from the Materials Project in space group I4/mmm."]}, "run_times": {"this_property": ["r²SCAN relaxation in a fixed cell, 5 runs (10 atoms, 576 k-points): from 11 s (4 steps) to 18 s (3 steps) on 16 vCPUs (Intel Xeon), summing to 69 s.", "r²SCAN DFPT Γ-point phonons with their ground state, 3 runs (10 atoms, 576 k-points): 6.1 to 9.4 min each on 16 vCPUs, summing to 22 min.", "Together these used 6.2 vCPU-hours."]}}